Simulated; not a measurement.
{"title": "Selective deposition: a molecule's loss from a full layer of Si(nPr)(OMe)₃ [trimethoxy(propyl)silane] on bare Ru(0001), by H₂ [hydrogen]", "notation": "A star marks what is bound to the surface. Where an atom or a bond is called the face's, it may be the layer's.", "scope": "Only a few sorts of loss were searched, and “the by-product” is whatever leaves the layer. The co-reactant has to react within the layer. Any that splits elsewhere on the metal and diffuses in is left out. No other isomer of what leaves was searched.", "series": [{"series": "Selective deposition: a molecule's loss from a layer of Si(nPr)(OMe)₃ [trimethoxy(propyl)silane] on each surface, by H₂ [hydrogen]", "what_changes": "the surface"}, {"series": "Selective deposition: a molecule's loss from a layer of each inhibitor on bare Ru(0001), by H₂ [hydrogen]", "what_changes": "the inhibitor"}, {"series": "Selective deposition: a molecule's loss from a layer of Si(nPr)(OMe)₃ [trimethoxy(propyl)silane] on bare Ru(0001), by each co-reactant", "what_changes": "the co-reactant"}], "method": {"slab": "The slab was cut from the bulk crystal, with 4 atomic layers. The lowest 2 are held at the bulk's places. Its pattern was then repeated in a wider cell. It carries a layer of SiC₆H₁₅O₃ from Si(nPr)(OMe)₃, held by C–Ru and O–Ru bonds (Si(nPr)(OMe)₃ → SiC₆H₁₅O₃* + ½ H₂), with 3 in the cell, or 1.9 per nm². Learned potentials proposed that packing, and it's full by our own criterion. For each sort of loss up to three molecules were tried, from the half that the potential finds better held (or the nearest pairs, for a disulfide), and the easiest is given. A weaker one may go sooner, and the last ones later. For this record DFT relaxed all but the 50 held atoms of the slab's 175 (Ru₁₀₀Si₃C₁₈H₄₅O₉), in a periodic cell of 13.49 by 13.49 Å at 120° (1.57 nm²) that is 27.5 Å high.", "dft": "Plane-wave PAW DFT, with a cutoff of 540 eV (around which the plane waves fade out), a 2×2 mesh of k-points shifted from Γ by 0.5 and 0.5 of a step, Gaussian smearing of 0.2 eV and a dipole correction. Each gas is one molecule in a box, at the same cutoff. Structures were converged on r²SCAN+rVV10's own forces, to 0.03 eV/Å unless a doubt says otherwise, by our optimiser, in which a learned potential only chooses the next point. Each energy is then a single point with a search for lower electronic states, magnetic ones included. The values in optB88-vdW, rev-vdW-DF2 and RPBE are such single points on r²SCAN+rVV10's structures, and not those methods' own minima or saddles. RPBE has no dispersion term, so can put a state that dispersion binds, as it does a large adsorbed molecule, far too high.", "search_for_poses": "The bound state is the lowest unreacted one that the searches for reactions met, so only places near the reacting sites were tried.", "search_for_reactions": "The sorts of reaction were chosen by rule, from the molecule's groups and the face's sites. Each was searched with the potential PET-MAD (PET-MAD-S 1.6, learned from r²SCAN without spin), with D3(BJ) added, from many docked starts at a few sites of each kind, by climbing from half-made bonds and by driving them. DFT followed the likeliest paths of the likeliest sorts, going by their tops and by how firmly their products are held. A product is its own path's, and a lower one may lie at another site. A saddle has a negative curvature in DFT, and was followed down on both sides. No barrier was searched for between the gas, the bound state and a path's own start. A lower path, or another reaction altogether, may exist.", "warnings": "The optimiser's points go through the program's interface for dynamics, which can warn of a trajectory's energy whenever the search jumps to an unrelated structure. A real change of electronic state at a given structure shows against its single point, and is then listed as a doubt.", "states": "All of these are r²SCAN+rVV10's, unless a key names another method. An atom's number is its place in the cell, and a bonded neighbour is any atom within about 1.3 times the sum of the covalent radii, which at a saddle can be a mere contact. Energies count from the surface before the step, with any arriving gas far away. An imaginary wavenumber is from DFT's curvature along a direction that the optimiser's model gave, so its size is a lower limit. Where a molecule has no bound empty level, its LUMO is a state of its box. A d band's centre is taken from 10 eV below the Fermi level to 5 eV above. The dipole is the whole cell's, and is positive where its positive end is on top. Lists of vibrations hold the other atoms still, and so can give a smaller imaginary one. Positions are those of the molecule and the atoms that hold it, with the vacuum along +z."}, "known_errors": ["This method's transition states missed our check against measurements: r²SCAN+rVV10 put 18 of 19, mostly of small molecules on silicon and metals, lower against the gas than experiments do, and was off by 0.38 eV on average (76% of their mean size, or 3.7 decades in a rate at 250 °C), and rev-vdW-DF2 by 0.30 eV (59%). A second check judged r²SCAN+rVV10's mean errors by pass marks that we fixed beforehand. Its measurements are mostly of small molecules, and its desorptions mostly of weakly bound ones, near 200 K. The 55 free-energy barriers to desorption from metals were 22% off, mostly too high, which passes, but is no better than guessing one value for all (rev-vdW-DF2 was 30% off, mostly too low, and misses). Without Au and Ag r²SCAN+rVV10's error is 32%, which would miss. The 31 on bare oxides and graphite were 18% off, which passes (rev-vdW-DF2 was 29% off, and misses). The 20 prefactors of desorption were 1.5 decades off, mostly too high, which only just passes, but is no better than guessing one value for all. The 16 free-energy barriers to a first reaction on metals were 26% off, mostly too low, which misses (rev-vdW-DF2 was 26% off, mostly too low, and misses). The 14 free-energy barriers to a layer's decomposition on metals were 51% off, mostly too high, which misses, and is no better than guessing one value for all (rev-vdW-DF2 was 50% off, and misses). The worst was four times too high, in a perfect layer that left its fragments no free site, and 3 more layers gave no value. The 10 chances that a precursor reacts at a collision were 4.2 decades off, too high in 8, which misses, and is no better than guessing one value for all (rev-vdW-DF2 was 4.0 decades off, too high in 8, and misses). About half of those references are our estimates from the dose that saturates a face, whereas the calculation is for its best site. The 12 chances that H₂ or CH₄ reacts at a collision with a metal were 1.6 decades off, too high in 12, which passes (rev-vdW-DF2 was 1.0 decades off, too high in 10, and passes). The 43 full layers' densities were 27% off, which misses. On metals the outcome was right for 42 of 43 molecules that react on heating, and 18 of 27 that leave whole, which misses. Another 5 of its slowest cases hadn't ended. No rate was checked for a precursor of Mo, Ru or Hf, on a native oxide, or for any precursor on a layer.", "Outside the rates, energies are electronic ones, extrapolated to no smearing, with no zero-point, thermal or entropy terms and no spin–orbit coupling. They hold for this slab and coverage, and the slab's size wasn't varied for this case.", "The layer is one small, perfect patch, and its neighbours' rearranging adds noise to every energy. A molecule beside a gap, a step or an earlier loss may go much sooner. One that has made further bonds to the face or to its neighbours, which this layer leaves out, may go much later.", "These are calculated steps on ideal slabs, and no forecast of whether or where a film grows, even where the methods agree. A rule that we built on such steps called 22 of 50 published cases of selective deposition rightly (44%), where always saying “no selectivity” gets 25."], "doubts": ["Some of these results are doubtful; see the notes after them."], "binding": {"reference": "The binding counts from another form of the surface, 0.07 eV below the prepared one in r²SCAN+rVV10, which was met in this search, so that the surface's own rearrangement isn't taken for binding. “The surface alone” below is that form, whose levels and dipole can differ from the prepared one's.", "value": {"quantity": "adsorption energy, which is negative where it binds. With its sign turned it's the barrier to desorption, if none lies in the way of adsorption"}, "held_by": "2 bonds between its H and the face's Ru", "shortest_distances_Å": {"its H to the face's Ru": 1.69}, "its_most_stretched_bond": "H–H, by 26%", "states": {"the surface alone": {"bonded_neighbours_Å": {"Ru99": "9 Ru at 2.55 to 2.73"}, "bader_charges_e": {"Ru99": -0.05}, "work_function_eV": 2.79, "d_band_centres_from_the_fermi_level_eV": {"Ru99": -1.7}, "dipole_e_Å": 2.05}, "the free molecule": {"bonded_neighbours_Å": {"H176": "H177 0.74", "H177": "H176 0.74"}, "bader_charges_e": {"H176": 0.0, "H177": 0.0}, "homo_lumo_gap_eV": {"r²SCAN+rVV10": 10.91}}, "the bound molecule": {"bonded_neighbours_Å": {"Ru99": "H177 1.69, H176 1.70, 9 Ru at 2.60 to 2.77", "H176": "H177 0.93, Ru99 1.70", "H177": "H176 0.93, Ru99 1.69"}, "bader_charges_e": {"Ru99": 0.0, "H176": -0.02, "H177": -0.05, "sum over the atoms from the gas": -0.08}, "work_function_eV": 2.77, "dipole_e_Å": 2.07}}, "vibrations": {"method": "r²SCAN+rVV10, harmonic, with imaginary wavenumbers written as negative", "moving_atoms": "H2", "zero_point_energy_less_the_reactants_eV": 0.1, "wavenumbers_per_cm": [2273, 1869, 821, 479, 349, 269]}, "positions_Å": "Ru99 5.41 -1.58 12.33; H176 5.82 -2.04 13.91; H177 5.07 -1.48 13.99"}, "reactions": [{"sort": "the group's replacement by the co-reactant", "equation": "C₆H₁₅O₃Si* + H₂ → Si(nPr)(OMe)₃ + H*", "reacting_bonds": {"where_the_path's_search_began": "at a Ru atom bonded to nine Ru, for the first molecule that was tried", "bonds_to_form": ["H177–C104"], "bonds_to_break": ["H176–H177"], "pairs_that_the_search_drew_together": ["H176–Ru79"], "bonds_free_to_break_or_stay": ["C104–Ru78", "O117–Ru98", "O122–Ru77"]}, "outcome": "One saddle was found on the path.", "doubts": ["Some of these results are doubtful; see the notes after them."], "reference": "Its energies count from another form of the surface, 0.07 eV below the prepared one in r²SCAN+rVV10.", "values": [{"quantity": "barrier, from the bound molecule to the highest saddle"}, {"quantity": "energy of the highest saddle, from the reactants apart", "eV": {"optB88-vdW": -0.12, "rev-vdW-DF2": -0.24, "RPBE": 0.02}}, {"quantity": "largest rise to a saddle on the path itself", "definition": "The energy of the saddle less that of the path's start.", "eV": {"r²SCAN+rVV10": 0.66, "optB88-vdW": 0.62, "rev-vdW-DF2": 0.61, "RPBE": 0.53}, "agreement": "The slab's 3 methods with dispersion span 0.05 eV, or 8% of r²SCAN+rVV10's value."}, {"quantity": "reaction energy with all the products on the surface, from the reactants apart", "eV": {"r²SCAN+rVV10": -0.76, "optB88-vdW": -0.69, "rev-vdW-DF2": -0.66, "RPBE": -0.81}, "agreement": "The slab's 3 methods with dispersion agree on the sign, and span 0.10 eV, or 13% of r²SCAN+rVV10's value. RPBE, without dispersion, has the same sign as r²SCAN+rVV10."}, {"quantity": "reaction energy with the by-product in the gas, from the reactants apart", "eV": {"r²SCAN+rVV10": 0.5, "optB88-vdW": 0.55, "rev-vdW-DF2": 0.29, "RPBE": -2.16}, "agreement": "The slab's 3 methods with dispersion agree on the sign, and span 0.26 eV, or 52% of r²SCAN+rVV10's value. RPBE, without dispersion, has the opposite sign to r²SCAN+rVV10."}, {"quantity": "desorption energy of the by-product, which includes the surface's relaxation afterwards, with no barrier searched for"}], "notes": ["The search met a form of the surface 0.07 eV below the one that it began from, and energies count from the lower. A state that doesn't share that form may be too high by about as much."], "states": [{"state": "the path's start", "is": "a minimum", "energy_eV": -1.05, "lengths_Å": {"H177–C104": 2.36, "H176–H177": 2.75, "H176–Ru79": 1.89, "C104–Ru78": 2.21, "O117–Ru98": 2.3, "O122–Ru77": 2.32}, "bonded_neighbours_Å": {"Ru77": "O122 2.32, 9 Ru at 2.58 to 2.76", "Ru78": "H177 1.87, C104 2.21, 9 Ru at 2.65 to 2.79", "Ru79": "H177 1.83, H176 1.89, 9 Ru at 2.57 to 2.77", "Ru98": "O117 2.30, 9 Ru at 2.60 to 2.76", "C104": "H110 1.10, C103 1.52, Si101 1.81, Ru78 2.21", "O117": "C116 1.44, Si101 1.67, Ru98 2.30", "O122": "C121 1.44, Si101 1.66, Ru77 2.32", "H176": "Ru84 1.86, Ru79 1.89, Ru83 1.95", "H177": "Ru99 1.80, Ru79 1.83, Ru78 1.87"}, "bader_charges_e": {"Ru77": 0.08, "Ru78": 0.16, "Ru79": 0.1, "Ru98": 0.1, "C104": -1.02, "O117": -1.39, "O122": -1.39, "H177": -0.27, "sum over the atoms from the gas": -0.57}, "work_function_eV": 2.81, "dipole_e_Å": 2.03, "other_bonds_since_the_reactants": "Ru78–H177, Ru79–H177, Ru83–H176, Ru84–H176 and Ru99–H177 formed"}, {"state": "the saddle", "is": "a saddle", "lengths_Å": {"H177–C104": 1.45, "H176–H177": 2.32, "H176–Ru79": 1.88, "C104–Ru78": 2.34, "O117–Ru98": 2.3, "O122–Ru77": 2.31}, "angles_deg": {"H176–H177–C104": 117, "Ru78–C104–H177": 46}, "imaginary_wavenumber_per_cm": 882, "bonded_neighbours_Å": {"Ru77": "O122 2.31, 9 Ru at 2.58 to 2.77", "Ru78": "H177 1.70, C104 2.34, 9 Ru at 2.65 to 2.76", "Ru79": "H176 1.88, 9 Ru at 2.58 to 2.74", "Ru98": "O117 2.30, 9 Ru at 2.59 to 2.77", "C104": "H110 1.10, C103 1.53, Si101 1.83, Ru78 2.34", "O117": "C116 1.44, Si101 1.66, Ru98 2.30", "O122": "C121 1.44, Si101 1.65, Ru77 2.31", "H176": "Ru84 1.84, Ru79 1.88, Ru83 1.98", "H177": "Ru78 1.70"}, "bader_charges_e": {"Ru77": 0.07, "Ru78": 0.03, "Ru79": 0.03, "Ru98": 0.09, "C104": -0.96, "O117": -1.4, "O122": -1.4, "H177": -0.02}, "work_function_eV": 2.73, "dipole_e_Å": 2.1, "other_bonds_since_the_reactants": "Ru83–H176 and Ru84–H176 formed"}, {"state": "the path's end", "is": "a minimum", "energy_eV": -0.76, "lengths_Å": {"H177–C104": 1.11, "H176–H177": 3.01, "H176–Ru79": 1.91, "C104–Ru78": 3.25, "O117–Ru98": 2.48, "O122–Ru77": 2.39}, "bonded_neighbours_Å": {"Ru77": "O122 2.39, 9 Ru at 2.60 to 2.73", "Ru78": "9 Ru at 2.56 to 2.73", "Ru79": "H176 1.91, 9 Ru at 2.57 to 2.71", "Ru98": "9 Ru at 2.60 to 2.73", "C104": "H110 1.10, H177 1.11, C103 1.53, Si101 1.85", "O117": "C116 1.43, Si101 1.65", "O122": "C121 1.44, Si101 1.65, Ru77 2.39", "H176": "Ru84 1.89, Ru79 1.91, Ru83 1.91", "H177": "C104 1.11"}, "bader_charges_e": {"Ru77": 0.06, "Ru78": -0.07, "Ru79": 0.01, "Ru98": 0.05, "C104": -0.79, "O117": -1.41, "O122": -1.4, "H176": -0.32, "H177": 0.02}, "work_function_eV": 2.69, "dipole_e_Å": 2.14, "other_bonds_since_the_reactants": "Ru83–H176 and Ru84–H176 formed"}, {"state": "the surface after the step", "is": "a minimum", "lengths_Å": {"H176–Ru79": 1.9}, "bonded_neighbours_Å": {"Ru77": "9 Ru at 2.58 to 2.70", "Ru78": "9 Ru at 2.57 to 2.71", "Ru79": "H176 1.90, 9 Ru at 2.57 to 2.71", "Ru98": "9 Ru at 2.58 to 2.70", "H176": "Ru84 1.89, Ru83 1.90, Ru79 1.90"}, "bader_charges_e": {"Ru77": -0.09, "Ru78": -0.08, "Ru79": 0.02, "Ru98": -0.09, "H176": -0.31}, "work_function_eV": 3.16, "dipole_e_Å": 1.73, "other_bonds_since_the_reactants": "Ru83–H176 and Ru84–H176 formed"}, {"state": "the leaving gas", "is": "a molecule of SiC₆H₁₆O₃", "bonded_neighbours_Å": {"C104": "H177 1.10, H110 1.10, C103 1.53, Si101 1.86", "O117": "C116 1.42, Si101 1.63", "O122": "C121 1.42, Si101 1.63", "H177": "C104 1.10"}, "bader_charges_e": {"C104": -0.73, "O117": -1.41, "O122": -1.42, "H177": 0.0}, "homo_lumo_gap_eV": {"r²SCAN+rVV10": 6.49}}], "vibrations_at_its_top": {"method": "r²SCAN+rVV10, harmonic, with imaginary wavenumbers written as negative", "moving_atoms": "C6H17O3RuSi", "zero_point_energy_less_the_reactants_eV": 0.06, "wavenumbers_per_cm": [3106, 3094, 3083, 3080, 3071, 3063, 3056, 3042, 2999, 2986, 2977, 2970, 2951, 2929, 2788, 1715, 1502, 1497, 1492, 1488, 1482, 1481, 1474, 1461, 1456, 1444, 1442, 1416, 1377, 1329, 1304, 1222, 1203, 1194, 1191, 1185, 1179, 1170, 1167, 1108, 1092, 1061, 1049, 1048, 1033, 1005, 913, 887, 821, 770, 762, 748, 647, 636, 580, 491, 470, 403, 343, 330, 288, 274, 259, 244, 220, 208, 204, 192, 179, 172, 161, 154, 143, 136, 133, 126, 116, 110, 89, 70, 64, 58, 50, -886]}, "positions_Å": {"the saddle": "Ru77 9.48 0.80 12.35; Ru78 6.75 0.78 12.42; Ru79 4.01 0.78 12.32; Ru83 5.37 3.16 12.31; Ru84 2.70 3.12 12.29; Ru98 8.09 -1.59 12.34; Si101 8.11 0.05 15.15; C102 6.36 2.71 16.63; C103 6.59 2.43 15.15; C104 6.58 0.96 14.75; H105 6.29 3.79 16.81; H106 5.42 2.26 16.96; H107 7.16 2.31 17.25; H108 5.79 2.96 14.58; H109 7.51 2.92 14.81; H110 5.79 0.45 15.32; C111 7.35 -0.60 17.64; O112 8.33 -0.03 16.79; H113 6.92 -1.52 17.22; H114 6.53 0.11 17.82; H115 7.81 -0.85 18.60; C116 8.69 -2.61 15.36; O117 8.08 -1.52 14.65; H118 7.97 -3.42 15.43; H119 9.56 -2.96 14.79; H120 9.01 -2.28 16.36; C121 10.20 1.79 15.42; O122 9.52 0.78 14.66; H123 10.28 1.47 16.46; H124 11.20 1.91 14.97; H125 9.68 2.74 15.34; H176 3.95 2.32 13.40; H177 5.62 0.73 13.68", "the surface after the step": "Ru77 9.44 0.78 12.30; Ru78 6.76 0.77 12.30; Ru79 4.06 0.78 12.31; Ru83 5.40 3.12 12.33; Ru84 2.72 3.11 12.30; Ru98 8.09 -1.56 12.31; H176 4.05 2.34 13.41"}, "notes_on_the_results": {"doubts": ["At the path's start H176–H177 parted already. No saddle was located for that, and one may lie higher.", "One of the potential's lowest adsorbed complexes reacted as DFT relaxed it, by this step or another, so there may be a way with no barrier."]}}], "notes_on_the_results": {"doubts": ["The layer is crowded, in that its weakest molecule gains 0.7 eV less than a lone one in r²SCAN+rVV10. Any one molecule's loss can relieve that, so a fast loss may only thin the layer.", "The bound molecule has a bond far longer than in the gas (H–H, by 26%), so it's only loosely called whole."]}, "run_times": ["r²SCAN+rVV10 relaxation, with the learned potential PET-MAD choosing the steps, 9 runs (151 to 177 atoms): 186 to 3,675 s each on 16 vCPUs (AMD EPYC, Intel Xeon).", "r²SCAN+rVV10 single point, with a search for lower electronic states, 15 runs (151 to 177 atoms): 1,554 to 6,401 s each on 16 vCPUs (AMD EPYC, Intel Xeon).", "r²SCAN+rVV10 relaxation of a molecule in the DFT code, with the learned potential PET-MAD choosing the steps, 3 runs (2 to 26 atoms): 13 to 94 s each on 8 vCPUs (AMD EPYC, Intel Xeon).", "r²SCAN+rVV10 single point of a molecule in the DFT code, with a search for lower electronic states, 3 runs (2 to 26 atoms): 18 to 81 s each on 8 vCPUs (AMD EPYC, Intel Xeon).", "search for the step's paths with the learned potential PET-MAD and D3(BJ) (177 atoms): 7,621 s on 32 vCPUs (AMD EPYC).", "r²SCAN+rVV10 search for saddles and their ends in the DFT code, with the learned potential PET-MAD choosing the steps (177 atoms): 16,018 s on 16 vCPUs (AMD EPYC).", "r²SCAN+rVV10 search for saddles and their ends in the DFT code, with the learned potential PET-MAD choosing the steps, 2 runs (177 atoms): 1,398 to 1,593 s each on one H200.", "anneals by molecular dynamics, and relaxations with a learned potential, and not DFT, 2 runs (151 atoms): 60 to 64 s each on one shared H100.", "rev-vdW-DF2 single point of a molecule in the DFT code, with a search for lower electronic states, 3 runs (2 to 26 atoms): 10 to 86 s each on 8 vCPUs (AMD EPYC, Intel Xeon).", "optB88-vdW single point of a molecule in the DFT code, with a search for lower electronic states, 3 runs (2 to 26 atoms): 10 to 88 s each on 8 vCPUs (AMD EPYC, Intel Xeon).", "RPBE single point of a molecule in the DFT code, with a search for lower electronic states, 3 runs (2 to 26 atoms): 6 to 52 s each on 8 vCPUs (AMD EPYC, Intel Xeon).", "rev-vdW-DF2 single point, with a search for lower electronic states, 3 runs (175 to 177 atoms): 1,127 to 2,680 s each on 16 vCPUs (Intel Xeon).", "optB88-vdW single point, with a search for lower electronic states, 3 runs (175 to 177 atoms): 1,027 to 3,611 s each on 16 vCPUs (AMD EPYC, Intel Xeon).", "RPBE single point, with a search for lower electronic states, 3 runs (175 to 177 atoms): 671 to 752 s each on 16 vCPUs (AMD EPYC).", "rev-vdW-DF2 single points on 4 structures in the DFT code, with a search for lower electronic states, 2 runs (177 atoms): 3,096 to 3,160 s each on 16 vCPUs (AMD EPYC).", "optB88-vdW single points on 4 structures in the DFT code, with a search for lower electronic states, 2 runs (177 atoms): 3,609 to 9,239 s each on 16 vCPUs (AMD EPYC, Intel Xeon).", "RPBE single points on 4 structures in the DFT code, with a search for lower electronic states, 2 runs (177 atoms): 2,892 to 3,116 s each on 16 vCPUs (AMD EPYC).", "r²SCAN+rVV10 search for saddles and their ends in the DFT code, with the learned potential PET-MAD choosing the steps, 3 runs (177 atoms): 275 to 1,519 s each on one H100.", "r²SCAN+rVV10 force constants by finite differences in the DFT code, 10 runs (151 to 177 atoms): 577 to 17,248 s each on 16 vCPUs (AMD EPYC, Intel Xeon).", "r²SCAN+rVV10 force constants by finite differences in the DFT code, 2 runs (2 to 26 atoms): 25 to 1,289 s each on 8 vCPUs (AMD EPYC)."]}